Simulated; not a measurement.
{"formula": "Cu3Ti(PO4)4", "space_group": "Pm", "property": "electric field gradients and quadrupole couplings", "method": {"name": "r²SCAN", "program": "dft", "known_error": "In our tests on 74 crystals, none a known magnet or with a U, 83 quadrupole couplings lay typically 10% from the measured ones, but small ones can be far off, and in four salts with nearly degenerate d orbitals Fe's Mössbauer splittings were mostly 1.6 to 3 times too large."}, "notes": ["The gradients are for atoms at rest. Vzz is the tensor's principal value of largest size. A coupling is the size of eQVzz/h, for the isotope's tabulated quadrupole moment Q (Stone, IAEA, INDC(NDS)-0833, 2021). A site's number counts its element's sites in the structure's order.", "The gradients are those of the magnetic state, whose order, uneven filling of the orbitals or slight distortion can give a site a gradient or an asymmetry that the structure's symmetry forbids. Where it makes a site's atoms differ, the largest is given. An NQR line leaves out the hyperfine field of that order, which would split it.", "The remaining notes are on the crystal's structure and ground state.", "r²SCAN can choose the wrong magnetic order, or give one to a crystal that really has none."], "caution": "Some of these results are doubtful; see the notes after them.", "values": {"sites": {"Cu1": {"Vzz_1e21_V_per_m2": -19.5, "asymmetry": 0.27, "Vzz_axis": "at 81° to its shortest bond (to O)", "isotope": "63Cu", "quadrupole_coupling_size_MHz": 103, "highest_NQR_line_MHz": 52.3}, "Cu2": {"Vzz_1e21_V_per_m2": -11.1, "asymmetry": 0.65, "Vzz_axis": "at 83° to its shortest bond (to O)", "isotope": "63Cu", "quadrupole_coupling_size_MHz": 59.3, "highest_NQR_line_MHz": 31.6}, "Cu3": {"Vzz_1e21_V_per_m2": -19.0, "asymmetry": 0.15, "Vzz_axis": "at 77° to its shortest bond (to O)", "isotope": "63Cu", "quadrupole_coupling_size_MHz": 101, "highest_NQR_line_MHz": 50.6}, "Ti": {"Vzz_1e21_V_per_m2": 7.02, "asymmetry": 0.08, "isotope": "49Ti", "quadrupole_coupling_size_MHz": 41.9, "highest_NQR_line_MHz": 8.98}, "P1": {"Vzz_1e21_V_per_m2": -0.76, "asymmetry": 0.0}, "P2": {"Vzz_1e21_V_per_m2": -0.95, "asymmetry": 0.39}, "P3": {"Vzz_1e21_V_per_m2": 2.45, "asymmetry": 0.53}, "P4": {"Vzz_1e21_V_per_m2": 1.7, "asymmetry": 0.35}, "O1": {"Vzz_1e21_V_per_m2": -8.9, "asymmetry": 0.91, "isotope": "17O", "quadrupole_coupling_size_MHz": 5.51, "highest_NQR_line_MHz": 1.48}, "O2": {"Vzz_1e21_V_per_m2": -11.8, "asymmetry": 0.88, "isotope": "17O", "quadrupole_coupling_size_MHz": 7.33, "highest_NQR_line_MHz": 1.98}, "O3": {"Vzz_1e21_V_per_m2": 9.7, "asymmetry": 0.75, "isotope": "17O", "quadrupole_coupling_size_MHz": 6.01, "highest_NQR_line_MHz": 1.66}, "O4": {"Vzz_1e21_V_per_m2": 11.4, "asymmetry": 0.87, "isotope": "17O", "quadrupole_coupling_size_MHz": 7.06, "highest_NQR_line_MHz": 1.91}, "O5": {"Vzz_1e21_V_per_m2": 11.1, "asymmetry": 0.62, "isotope": "17O", "quadrupole_coupling_size_MHz": 6.9, "highest_NQR_line_MHz": 1.94}, "O6": {"Vzz_1e21_V_per_m2": 9.12, "asymmetry": 0.26, "isotope": "17O", "quadrupole_coupling_size_MHz": 5.65, "highest_NQR_line_MHz": 1.67}, "O7": {"Vzz_1e21_V_per_m2": -11.7, "asymmetry": 0.82, "isotope": "17O", "quadrupole_coupling_size_MHz": 7.27, "highest_NQR_line_MHz": 1.98}, "O8": {"Vzz_1e21_V_per_m2": 8.79, "asymmetry": 0.46, "isotope": "17O", "quadrupole_coupling_size_MHz": 5.44, "highest_NQR_line_MHz": 1.57}, "O9": {"Vzz_1e21_V_per_m2": 11.2, "asymmetry": 0.77, "isotope": "17O", "quadrupole_coupling_size_MHz": 6.96, "highest_NQR_line_MHz": 1.91}, "O10": {"Vzz_1e21_V_per_m2": -7.87, "asymmetry": 0.74, "isotope": "17O", "quadrupole_coupling_size_MHz": 4.87, "highest_NQR_line_MHz": 1.35}, "O11": {"Vzz_1e21_V_per_m2": 12.0, "asymmetry": 0.79, "isotope": "17O", "quadrupole_coupling_size_MHz": 7.41, "highest_NQR_line_MHz": 2.03}, "O12": {"Vzz_1e21_V_per_m2": 9.22, "asymmetry": 0.38, "isotope": "17O", "quadrupole_coupling_size_MHz": 5.71, "highest_NQR_line_MHz": 1.67}}}, "structure": {"cell": {"a": 5.028, "b": 5.958, "c": 9.848, "beta": 91.3}, "sites": [["Cu", "1a", 0, 0, 0], ["Cu", "1a", 0.2621, 0, 0.4893], ["Cu", "1b", 0.5032, 0.5, 0.8809], ["Ti", "1b", 0.8541, 0.5, 0.4059], ["P", "1a", 0.436, 0, 0.8011], ["P", "1a", 0.8276, 0, 0.292], ["P", "1b", 0.3029, 0.5, 0.583], ["P", "1b", 0.9503, 0.5, 0.0775], ["O", "1a", 0.1285, 0, 0.3124], ["O", "1a", 0.1364, 0, 0.829], ["O", "1a", 0.4683, 0, 0.648], ["O", "1a", 0.7641, 0, 0.1388], ["O", "1b", 0.2683, 0.5, 0.7355], ["O", "1b", 0.5942, 0.5, 0.5475], ["O", "1b", 0.6481, 0.5, 0.0543], ["O", "1b", 1.0004, 0.5, 0.2338], ["O", "2c", 0.0916, 0.2991, 0.0141], ["O", "2c", 0.1385, 0.3088, 0.5122], ["O", "2c", 0.585, 0.1999, 0.8678], ["O", "2c", 0.6992, 0.2085, 0.36]], "relaxed_in": "r²SCAN", "starting_structure": "a calculated one from the Materials Project"}, "ground_state": {"method": "r²SCAN", "program": "dft", "energy_above_hull_meV_per_atom": 75, "magnetic_order": "antiferromagnetic"}, "notes_on_the_results": {"notes": ["By Löwdin's projections, Cu1's d orbitals hold 9.11 electrons, and dxy + dx²−y² − (dxz + dyz)/2 − dz² is −0.76, with z along the axis of Vzz; Cu2's d orbitals hold 9.23 electrons, and dxy + dx²−y² − (dxz + dyz)/2 − dz² is −0.61, with z along the axis of Vzz; Cu3's d orbitals hold 9.11 electrons, and dxy + dx²−y² − (dxz + dyz)/2 − dz² is −0.76, with z along the axis of Vzz. These counts move charge from anions to cations, so they compare only between sites with like neighbours, and to about 0.03 electron. A positive imbalance makes Vzz more positive, but uneven p orbitals, which aren't counted, often outweigh it.", "Where the asymmetry is near 1, Vzz's sign and axis say little.", "The remaining notes are on the crystal's structure and ground state.", "Without a U, the gap in r²SCAN of a compound with moments on an open d shell can be several times too narrow."]}, "run_times": {"this_property": ["r²SCAN single point with electric field gradients (48 atoms, 64 k-points, spin-polarised): 1.9 min on 16 vCPUs (AMD EPYC).", "r²SCAN single point (48 atoms, 64 k-points, spin-polarised): 2.1 min on 16 vCPUs (AMD EPYC).", "Together these used 65 vCPU-minutes."]}}